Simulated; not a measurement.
{"formula": "MnTe2O5", "space_group": "Pbcn", "property": "vacancy", "of": {"defect": "O vacancy", "site": ["O", "8d", 0.1935, 0.2101, 0.1876], "charge": 0}, "method": {"name": "r²SCAN+U (U = 1.7 eV on Mn) supercell, relaxed in a fixed cell", "program": "dft", "known_error": ""}, "notes": ["It is in an antiferromagnetic supercell of 128 atoms that repeats every 13.2 Å.", "With a U, the energy of elemental O has a shift that is fitted to measured formation enthalpies.", "In the compound the chemical potential of O is at most its element's, and wherever it is lower, the vacancy costs less by as much.", "Only the neutral defect was calculated, though in a crystal with a gap a charged one may cost less.", "An element's sites are numbered in the order in which the structure lists them.", "The values leave out spin–orbit coupling.", "The remaining notes are on the crystal's structure and ground state.", "A real form can lie above another if it is made at high pressure or temperature. DFT can also misrank two forms, as r²SCAN puts rutile above anatase, and hcp Co above bcc.", "In our tests on oxides of divalent Mn or Ni, the gap in r²SCAN with a U was mostly too narrow, by up to 1.8 eV.", "r²SCAN+U can choose the wrong magnetic order, or give one to a crystal that really has none."], "caution": "Some of these results are doubtful; see the notes after them.", "structure": {"cell": {"a": 7.362, "b": 10.95, "c": 6.164}, "sites": [["Mn", "4c", 0, 0.0572, 0.25], ["Te", "8d", 0.1316, 0.3445, 0.0163], ["O", "4c", 0, 0.4347, 0.25], ["O", "8d", 0.1554, 0.0656, 0.5488], ["O", "8d", 0.1935, 0.2101, 0.1876]], "relaxed_in": "r²SCAN+U (U = 1.7 eV on Mn)", "starting_structure": "a measured one from the Crystallography Open Database"}, "values": {"formation_energy_with_its_atom_put_in_its_element_eV": 3.02, "element_as": "O₂'s fitted energy", "change_of_net_moment_muB": 0.0}, "ground_state": {"method": "r²SCAN+U", "program": "dft", "energy_above_hull_meV_per_atom": 13, "magnetic_order": "antiferromagnetic"}, "notes_on_the_results": {"notes": ["Of the sites that DFT relaxed, the cheapest is O3.", "Relaxing moves the nearest atoms: 1 Te by 0.21 Å inwards; 1 Mn by 0.14 Å outwards.", "The crystal's gap in r²SCAN+U is 2.19 eV, and the vacancy leaves 2.0 electrons in it, about 0.4 eV above the valence band.", "Taken as a simple anion's, the vacancy frees two electrons. A U can hold them on single atoms, so relaxations were started with them on chosen atoms, and with none chosen. In the lowest, no single atom with a U takes up much of them. Every start ended in that state. Other placements may be lower.", "A learned potential (PET-OMat) gave DFT its first guesses, and found no other low minimum by pushing the atoms around this vacancy. Also relaxed: O1, 0.17 eV higher (its largest move is Te's 0.20 Å); O2, 0.26 eV higher (its largest move is Te's 0.24 Å).", "The remaining notes are on the crystal's structure and ground state.", "Another structure of this formula, a measured one (COD 9009835) in space group P4_2/nbc, lies 10 meV per atom below the crystal."]}, "run_times": {"this_property": ["The learned potential PET-OMat, relaxations of a supercell with a vacancy (127 atoms, 3 defect positions): 4.5 min on 16 vCPUs (AMD EPYC).", "r²SCAN+U relaxation in a fixed cell, 9 runs (4 k-points, spin-polarised): from 1.9 min (127 atoms, 5 steps) to 3.7 min (127 atoms, 7 steps) on 16 vCPUs (AMD EPYC), summing to 24 min.", "r²SCAN+U single point, 3 runs (spin-polarised): from 12 s (32 atoms, 16 k-points) to 3.2 min (127 atoms, 2×2×2 k-mesh) on 16 vCPUs (AMD EPYC), summing to 3.7 min.", "Together these used 8.7 vCPU-hours.", "Its runs, timed or not, include those on the perfect crystal, but not any shared ones behind its element's energy."]}}